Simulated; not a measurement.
{"material": "amorphous SiO₂/largely crystalline HfO₂ with an oxide layer of 75% La and 25% Nb", "family": "dipole layers between amorphous silica and largely crystalline hafnia", "design": {"dopant": "Nb", "codopant": "La", "share": 75}, "added_cations_1e14_per_cm2": {"La": 5.44, "Nb": 1.81}, "method": "Learned potentials made this structure. NEP89 quenched the two films, and PET-MAD relaxed them, and then, with every mass set to 25 u, melted the middle of the stack at 5000 K, held it at 3200 K for 4.5 ps, cooled it to 1400 K in 9 ps and then to 100 K, and relaxed it. r²SCAN at 500 eV (PAW, Γ point, dipole correction) then relaxed it for up to 12 steps, towards 0.12 eV/Å. Atoms tagged 0 stayed where the potentials put them, and those tagged 2 moved as one body. The undoped stacks' and crystalline oxides' values were calculated beforehand in the DFT code, with the same PAW files. A threshold shift is the vacuum step of a blank, which is the same stack with a layer of HfO₂, less this stack's.", "check_against_measurements": "This method missed its check: for six elements, differences between mean shifts were 0.32 V off, where 0.25 was allowed and predicting no change gives 0.44. That supports a large change's direction, and not its size. The other quantities are unchecked. No measured shift was compared for Nb.", "limits": "There is no silicon channel, gate metal or fixed charge, and the layer was put at the interface by hand. The potentials have no explicit long-range electrostatics. PET-MAD's energies favour large dipoles more than r²SCAN's do, so it probably exaggerates differences between layers. The slab's free faces can set its gap. The melt's height is fixed by an assumed volume for each oxide, which the added thickness mostly repeats.", "note": "This is one small glass. Its step scatters from glass to glass by 0.6 to 1.2 V, depending on the layer, so only the mean of many is a prediction. A state's shares are as the DFT code divides it among the atoms, and another division would give other shares.", "zero_of_the_shifts": "The blank only adds HfO₂ to HfO₂, which should shift nothing, yet its vacuum step lies 0.26 ± 0.05 V from that of the stack with no layer, for an unknown cause. So the zero of these shifts is unsure by about that much, and those from the blank were mostly more negative than the measured ones.", "threshold_shift_of_all_cells_V": {"mean": -0.548, "standard_error": 0.065, "cells": 128, "mean_from_the_stack_with_no_layer": -0.283}, "r2SCAN": {"vacuum_step_hafnia_less_silica_eV": -1.133, "slab_gap_eV": 3.917, "highest_filled_state_shares": {"O": 0.9, "Si": 0.0, "Hf": 0.01, "La": 0.08, "Nb": 0.0}, "lowest_empty_state_shares": {"O": 0.34, "Si": 0.0, "Hf": 0.06, "La": 0.05, "Nb": 0.55}, "threshold_shift_V": -0.456, "largest_force_left_eV_per_angstrom": 0.112, "dopants": {"La": {"effective_coordination_number": 5.17, "oxygen_bond_angstrom": 2.402, "share_of_its_oxygens_on_Si": 0.31, "share_of_its_oxygens_on_Hf": 0.62}, "Nb": {"effective_coordination_number": 4.14, "oxygen_bond_angstrom": 1.876, "share_of_its_oxygens_on_Si": 0.11, "share_of_its_oxygens_on_Hf": 0.44}}, "Si_O_Si_bridges": 43, "oxygens_on_one_Si": 10, "O_O_bonds": 0}, "structure_from_the_learned_potentials": {"cell_angstrom": [10.5, 10.5, 30.0], "elements": "O Si O O Si O O O O O O O Si Si O O Si Si O O Si O O O O O O Si Si O Si Si O Si Si Si O Si O O O Si Si O O O O O Si Si O O Si Si O O O O O O Si O O O O Si O O O O Si O O O O Hf O O Hf O O O O O O O Hf O O O O O O Hf O O O O Hf O O O Hf Hf O O Hf Hf O O O O O O O O Hf O Hf O Hf Hf O Hf O Hf O Hf O Hf Hf O Hf O O Hf O Hf Hf O O Hf O Hf O La O O La O La O O O La O O La La O O Nb O Nb O O", "tags": "1110101000100111000001001001111110110001010111110001001000010100101100101222221122111122212121221122121111222111111212221222212121112121222112111111111111111111111111", "positions_angstrom": [[4.616, 3.914, 10.548], [1.725, 7.652, 11.926], [10.452, 1.947, 10.857], [10.174, 3.996, 5.393], [4.629, 2.283, 11.004], [6.128, 1.006, 5.871], [5.814, 1.343, 10.444], [4.032, 7.667, 8.494], [0.287, 7.834, 7.709], [8.171, 8.088, 8.059], [4.836, 2.186, 12.565], [9.475, 1.37, 5.784], [5.433, 10.312, 6.766], [3.293, 3.621, 9.585], [9.778, 8.564, 10.038], [9.062, 10.426, 11.781], [9.619, 8.668, 8.459], [2.504, 10.096, 7.027], [2.319, 4.42, 5.772], [2.261, 8.677, 6.225], [0.765, 8.012, 6.165], [6.898, 7.13, 10.088], [1.303, 0.606, 6.654], [10.314, 9.224, 5.554], [8.215, 8.074, 12.178], [5.412, 8.695, 6.448], [7.575, 3.194, 5.695], [0.785, 5.163, 13.435], [4.406, 8.807, 12.175], [3.406, 1.992, 9.905], [6.99, 7.038, 11.697], [8.908, 1.444, 11.065], [9.963, 4.302, 10.058], [4.936, 7.294, 7.19], [6.874, 1.69, 16.523], [0.493, 3.484, 10.972], [6.409, 2.52, 7.998], [6.594, 1.3, 9.059], [6.242, 6.45, 7.638], [1.892, 3.96, 10.302], [8.523, 5.543, 8.617], [9.503, 8.87, 11.582], [10.264, 0.127, 6.438], [8.136, 1.243, 9.631], [0.414, 3.86, 12.534], [0.657, 7.158, 17.353], [4.397, 4.485, 14.564], [5.634, 7.744, 12.331], [9.132, 2.937, 6.102], [0.816, 5.0, 6.026], [6.099, 10.469, 8.248], [2.083, 7.79, 10.34], [6.217, 2.586, 6.372], [9.75, 4.507, 8.491], [1.544, 6.131, 12.369], [9.269, 3.171, 7.706], [0.504, 5.069, 7.624], [4.152, 6.164, 6.314], [0.719, 6.55, 5.461], [4.214, 9.217, 10.618], [3.755, 4.588, 6.544], [1.603, 4.738, 14.734], [2.544, 9.824, 8.619], [3.454, 4.271, 8.108], [0.398, 8.518, 12.317], [7.463, 6.754, 8.63], [7.157, 5.568, 12.194], [8.003, 2.179, 12.166], [3.888, 0.28, 6.624], [4.923, 3.544, 6.046], [3.202, 8.626, 9.493], [9.679, 10.195, 7.901], [6.459, 9.536, 15.182], [2.794, 2.532, 22.587], [0.068, 2.524, 22.781], [4.198, 7.773, 23.077], [2.826, 0.775, 24.538], [8.078, 0.776, 24.538], [7.553, 5.763, 20.485], [7.077, 5.716, 14.97], [0.062, 6.02, 22.786], [8.072, 4.274, 24.552], [6.741, 3.065, 17.384], [9.004, 9.34, 18.678], [5.59, 0.766, 17.112], [1.828, 4.081, 19.839], [9.445, 4.271, 23.077], [2.822, 4.272, 24.547], [0.387, 0.769, 24.596], [8.707, 6.181, 18.946], [2.785, 6.018, 22.59], [6.73, 1.954, 14.938], [8.035, 6.018, 22.591], [5.434, 4.003, 18.539], [8.045, 2.534, 22.591], [0.069, 9.518, 22.778], [1.679, 0.991, 20.02], [3.78, 7.805, 20.926], [1.536, 2.523, 24.169], [8.075, 7.771, 24.542], [9.296, 8.01, 20.981], [5.633, 7.778, 24.607], [5.242, 7.802, 19.2], [7.34, 9.206, 16.916], [9.439, 2.5, 18.853], [8.142, 0.699, 16.829], [4.198, 4.275, 23.076], [6.787, 2.526, 24.174], [5.314, 9.523, 22.785], [8.684, 7.914, 16.193], [4.084, 4.589, 17.174], [9.321, 4.887, 16.422], [3.886, 9.551, 18.88], [5.774, 5.86, 19.243], [6.483, 9.498, 18.909], [0.383, 7.772, 24.602], [2.823, 3.578, 15.836], [5.638, 0.775, 24.599], [9.45, 7.769, 23.074], [5.631, 4.274, 24.606], [7.931, 9.575, 20.459], [4.204, 0.776, 23.073], [2.823, 7.771, 24.544], [6.782, 6.024, 24.177], [5.319, 2.527, 22.784], [8.305, 2.485, 20.471], [5.311, 6.026, 22.79], [5.235, 0.623, 19.154], [2.792, 9.522, 22.588], [2.738, 5.927, 20.406], [10.083, 7.645, 19.187], [4.26, 2.418, 18.982], [1.535, 9.519, 24.169], [3.214, 7.956, 15.923], [8.044, 9.522, 22.59], [2.612, 9.713, 20.494], [0.381, 4.27, 24.603], [9.455, 0.771, 23.072], [6.785, 9.523, 24.171], [4.065, 0.692, 20.94], [6.819, 1.005, 20.28], [1.531, 6.018, 24.173], [4.034, 4.329, 20.952], [2.872, 2.592, 20.481], [0.893, 6.405, 20.068], [4.885, 6.367, 15.597], [6.735, 7.738, 20.634], [3.014, 8.191, 12.753], [3.959, 10.328, 15.416], [5.905, 7.752, 17.272], [0.042, 4.456, 18.382], [1.385, 2.937, 17.171], [9.247, 0.662, 20.967], [3.24, 1.816, 15.244], [0.204, 0.779, 18.064], [1.846, 9.956, 16.867], [3.287, 6.927, 18.612], [6.892, 0.294, 13.281], [6.288, 3.854, 13.38], [9.157, 4.323, 20.972], [4.706, 10.055, 13.111], [8.797, 6.208, 15.373], [1.242, 8.965, 19.249], [2.183, 8.183, 17.457], [6.807, 3.834, 20.117], [9.946, 5.997, 13.87]]}, "structure_after_r2SCAN": {"cell_angstrom": [10.5, 10.5, 30.0], "elements": "O Si O O Si O O O O O O O Si Si O O Si Si O O Si O O O O O O Si Si O Si Si O Si Si Si O Si O O O Si Si O O O O O Si Si O O Si Si O O O O O O Si O O O O Si O O O O Si O O O O Hf O O Hf O O O O O O O Hf O O O O O O Hf O O O O Hf O O O Hf Hf O O Hf Hf O O O O O O O O Hf O Hf O Hf Hf O Hf O Hf O Hf O Hf Hf O Hf O O Hf O Hf Hf O O Hf O Hf O La O O La O La O O O La O O La La O O Nb O Nb O O", "tags": "1110101000100111000001001001111110110001010111110001001000010100101100101222221122111122212121221122121111222111111212221222212121112121222112111111111111111111111111", "positions_angstrom": [[4.642, 3.944, 10.542], [1.744, 7.703, 11.929], [10.483, 1.989, 10.833], [10.174, 3.996, 5.393], [4.653, 2.32, 11.011], [6.128, 1.006, 5.871], [5.821, 1.362, 10.448], [4.032, 7.667, 8.494], [0.287, 7.834, 7.709], [8.171, 8.088, 8.059], [4.871, 2.25, 12.575], [9.475, 1.37, 5.784], [5.433, 10.312, 6.766], [3.309, 3.646, 9.598], [9.785, 8.576, 10.038], [9.09, 10.483, 11.756], [9.619, 8.668, 8.459], [2.504, 10.096, 7.027], [2.319, 4.42, 5.772], [2.261, 8.677, 6.225], [0.765, 8.012, 6.165], [6.901, 7.144, 10.085], [1.303, 0.606, 6.654], [10.314, 9.224, 5.554], [8.22, 8.152, 12.169], [5.412, 8.695, 6.448], [7.575, 3.194, 5.695], [0.776, 5.24, 13.433], [4.433, 8.856, 12.188], [3.422, 2.02, 9.925], [7.012, 7.098, 11.696], [8.936, 1.492, 11.025], [9.987, 4.334, 10.057], [4.936, 7.294, 7.19], [6.986, 2.017, 16.533], [0.515, 3.527, 10.985], [6.409, 2.52, 7.998], [6.594, 1.3, 9.059], [6.242, 6.45, 7.638], [1.921, 3.998, 10.324], [8.523, 5.543, 8.617], [9.52, 8.924, 11.573], [10.264, 0.127, 6.438], [8.146, 1.249, 9.605], [0.421, 3.918, 12.544], [0.865, 7.577, 17.453], [4.393, 4.866, 14.583], [5.645, 7.77, 12.328], [9.132, 2.937, 6.102], [0.816, 5.0, 6.026], [6.099, 10.469, 8.248], [2.094, 7.818, 10.342], [6.217, 2.586, 6.372], [9.75, 4.507, 8.491], [1.56, 6.182, 12.365], [9.269, 3.171, 7.706], [0.504, 5.069, 7.624], [4.152, 6.164, 6.314], [0.719, 6.55, 5.461], [4.232, 9.246, 10.621], [3.755, 4.588, 6.544], [1.586, 4.862, 14.751], [2.544, 9.824, 8.619], [3.454, 4.271, 8.108], [0.417, 8.582, 12.316], [7.463, 6.754, 8.63], [7.236, 5.642, 12.216], [8.04, 2.267, 12.102], [3.888, 0.28, 6.624], [4.923, 3.544, 6.046], [3.22, 8.641, 9.501], [9.679, 10.195, 7.901], [6.627, 9.874, 15.232], [2.993, 2.967, 22.656], [0.268, 2.958, 22.851], [4.398, 8.208, 23.147], [3.026, 1.21, 24.608], [8.277, 1.21, 24.608], [7.752, 6.178, 20.536], [7.133, 5.922, 15.03], [0.261, 6.455, 22.856], [8.271, 4.709, 24.622], [6.88, 3.418, 17.374], [9.195, 9.715, 18.71], [5.691, 1.141, 17.151], [2.065, 4.512, 19.889], [9.644, 4.705, 23.147], [3.022, 4.707, 24.617], [0.587, 1.204, 24.666], [8.921, 6.61, 19.028], [2.985, 6.453, 22.659], [6.795, 2.227, 14.939], [8.235, 6.453, 22.661], [5.636, 4.397, 18.569], [8.244, 2.969, 22.661], [0.268, 9.953, 22.848], [1.911, 1.424, 20.079], [3.994, 8.23, 20.998], [1.735, 2.958, 24.239], [8.274, 8.206, 24.612], [9.509, 8.451, 21.055], [5.833, 8.213, 24.676], [5.453, 8.205, 19.271], [7.546, 9.526, 16.951], [9.614, 2.907, 18.918], [8.255, 1.046, 16.868], [4.398, 4.709, 23.146], [6.986, 2.961, 24.244], [5.514, 9.958, 22.855], [8.811, 8.196, 16.13], [4.231, 4.933, 17.222], [9.434, 5.255, 16.528], [4.079, 9.952, 18.948], [6.004, 6.271, 19.251], [6.685, 9.895, 18.967], [0.583, 8.206, 24.671], [2.926, 3.902, 15.892], [5.837, 1.209, 24.669], [9.649, 8.204, 23.144], [5.83, 4.709, 24.675], [8.14, 9.997, 20.508], [4.403, 1.211, 23.143], [3.022, 8.206, 24.614], [6.981, 6.458, 24.247], [5.519, 2.962, 22.854], [8.491, 2.896, 20.538], [5.511, 6.461, 22.86], [5.432, 1.016, 19.2], [2.992, 9.957, 22.658], [2.946, 6.35, 20.485], [10.308, 8.072, 19.279], [4.492, 2.831, 19.072], [1.734, 9.954, 24.239], [3.367, 8.334, 15.978], [8.244, 9.956, 22.659], [2.822, 10.143, 20.566], [0.58, 4.705, 24.673], [9.654, 1.206, 23.141], [6.984, 9.958, 24.241], [4.287, 1.107, 21.01], [7.024, 1.414, 20.317], [1.73, 6.453, 24.243], [4.256, 4.76, 21.029], [3.094, 3.019, 20.543], [1.107, 6.829, 20.182], [5.009, 6.696, 15.701], [6.94, 8.147, 20.704], [3.032, 8.249, 12.75], [4.104, 10.674, 15.441], [6.062, 8.163, 17.322], [0.207, 4.863, 18.492], [1.539, 3.266, 17.288], [9.443, 1.079, 21.037], [3.383, 2.179, 15.263], [0.428, 1.214, 18.104], [2.088, 10.367, 16.947], [3.501, 7.333, 18.678], [6.946, 0.482, 13.254], [6.188, 4.051, 13.416], [9.351, 4.742, 21.033], [4.768, 10.093, 13.129], [8.861, 6.454, 15.372], [1.444, 9.395, 19.338], [2.394, 8.596, 17.548], [7.014, 4.241, 20.136], [9.946, 6.096, 13.847]]}, "run_times": ["melt and quench of 2 cells with the learned potential PET-MAD, 64 runs (166 atoms): 2,450 to 6,468 s each on 4 vCPUs (AMD EPYC, Intel Xeon).", "r²SCAN relaxation, 128 runs (166 atoms): 124 to 1,191 s each on 16 vCPUs (AMD EPYC, Intel Xeon).", "HSE06 single point, 4 runs (166 atoms): 526 to 824 s each on 16 vCPUs (AMD EPYC, Intel Xeon)."]}